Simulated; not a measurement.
{"formula": "ZrPdAgIn", "space_group": "F-43m", "property": "relaxed structure and formation energy", "method": {"name": "r²SCAN", "program": "dft", "known_error": "On alloys and other crystals with few anions or none in our tests, it missed measured formation enthalpies by 0.05 eV per atom and volumes by 1.5% on average. Its competing phases and elements may have used any of our builds. Put on one zero, their energies agreed within 0.13 meV per atom in nine of ten, but about one magnetic run in fifty ended in another state."}, "notes": ["A learned potential took the relaxation's first steps, and DFT finished it. No distortion of lower symmetry was looked for, except any that an order of spins or orbitals brings, so the crystal may be unstable against one.", "The hull is built from a list of measured and predicted phases of these elements, in the same method. Most of those were relaxed by a learned potential and then loosely by DFT, which in a few left the potential's cell as it was.", "In our tests the cohesive energies of 22 transition metals missed by 0.4 eV per atom on average, and a compound carries its elements' errors in proportion.", "The states at the Fermi level are averaged over about 0.1 eV.", "Our list of phases has no other structure of this formula, so none was compared."], "structure": {"cell": {"a": 6.661}, "sites": [["Zr", "4a", 0, 0, 0], ["Pd", "4c", 0.25, 0.25, 0.25], ["Ag", "4d", 0.75, 0.75, 0.75], ["In", "4b", 0.5, 0.5, 0.5]], "relaxed_in": "r²SCAN", "before_relaxation": {"source": "a calculated one from the Alexandria database", "space_group": "F-43m", "cell": {"a": 6.713}, "sites": [["Zr", "4a", 0, 0, 0], ["Pd", "4c", 0.25, 0.25, 0.25], ["Ag", "4d", 0.75, 0.75, 0.75], ["In", "4b", 0.5, 0.5, 0.5]]}}, "values": {"formation_energy_eV_per_atom": -0.474, "energy_above_hull_meV_per_atom": 38, "cohesive_energy_eV_per_atom": 4.24, "band_gap_eV": 0.0, "states_at_fermi_level_per_eV_per_atom": 0.37, "unenhanced_sommerfeld_coefficient_mJ_per_K2_per_mol_of_atoms": 0.87, "density_g_per_cm3": 9.45, "volume_Å3_per_atom": 18.47, "magnetic_order": "none", "dimensions_of_bonding": 3, "is_polar": false, "nearest_neighbours_Å": {"Pd–In": 2.88, "Zr–Ag": 2.88, "Zr–Pd": 2.88}, "neighbours": {"Zr": "4 Pd at 2.88 Å, 4 Ag at 2.88 Å and 6 In at 3.33 Å", "Pd": "4 Zr at 2.88 Å, 4 In at 2.88 Å and 6 Ag at 3.33 Å", "Ag": "4 Zr at 2.88 Å, 4 In at 2.88 Å and 6 Pd at 3.33 Å", "In": "4 Pd at 2.88 Å, 4 Ag at 2.88 Å and 6 Zr at 3.33 Å"}, "lowest_mixture_of_other_formulas": [{"formula": "ZrPdIn", "space_group": "P-62c", "share_of_atoms": 0.75, "formation_energy_eV_per_atom": -0.683, "structure_is_from": "our own calculations"}, {"formula": "Ag", "share_of_atoms": 0.25}], "energy_above_that_mixture_meV_per_atom": 38}, "notes_on_the_results": {"notes": ["The formation energy is relative to ω-Zr (lower in r²SCAN than its usual form), fcc Pd (ferromagnetic in r²SCAN, unlike the real metal; the moments lower that metal by about 10 meV per Pd atom), fcc Ag and tetragonal In.", "No lower state came from starting with parallel or opposed spins."]}, "run_times": {"relaxation_and_ground_state": ["The learned potential PET-MAD, first guess at the structure, which DFT may not use (4 atoms): 15 s on 4 vCPUs (AMD EPYC).", "r²SCAN single point, 8 runs: from 5 s (4 atoms, 8×8×8 k-mesh, light settings) to 26 s (8 atoms, 256 k-points, spin-polarised, light settings) on 4 vCPUs (AMD EPYC), summing to 84 s.", "r²SCAN relaxation, 2 runs (4 atoms, 4 steps): 10 s (8×8×8 k-mesh) and 24 s (14×14×14 k-mesh) on 4 vCPUs (AMD EPYC).", "r²SCAN single point with band energies (4 atoms, 9×9×9 k-mesh, bands at 108 k-points): 16 s on 4 vCPUs (AMD EPYC).", "Together these used 9.9 vCPU-minutes."]}}